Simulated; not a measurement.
{"series": "Al(N(CH3)2)Br2*, on the clean faces of conductors", "what_changes": "the face", "about": "These values are gathered from the members' own records, and the series may have further members that aren't given here. A pair of members is compared in the methods that have both. The methods disagree on it if two put it in opposite orders, each by more than any stated margin, and it's otherwise too close to tell if one is within that margin. Signs are counted likewise. A percentage is null where the mean size is within the margin. Agreement between methods doesn't show that they're right.", "quantities": [{"quantity": "the energy of Al(N(CH3)2)Br2(g) → Al(N(CH3)2)Br2*, in eV", "methods_and_checks": ["Plane-wave PAW DFT. rev-vdW-DF2 made the structures and vibrations, from starts that learned potentials proposed, and r²SCAN+rVV10, optB88-vdW and RPBE are single points on those structures. optB88-vdW is close kin to rev-vdW-DF2, so their agreement shows little, and RPBE has no dispersion, so it binds large fragments too weakly. A star marks what is adsorbed. Each fragment is alone in its cell on a clean face, where a film that grows is crowded and rough. Energies are electronic, with no zero-point energy unless they say so. Against 9 binding energies of H, O and small molecules on Ru, Rh and Ir, derived from measurements, the mean absolute error was 0.33 eV (29% of the mean size) in rev-vdW-DF2, 0.49 (43%) in r²SCAN+rVV10, 0.33 (29%) in optB88-vdW and 0.29 (25%) in RPBE. In rev-vdW-DF2, all of them were too strong. RPBE's error is mostly that of NH₃ and two alkanes, which it binds too weakly or not at all. In rev-vdW-DF2, 7 differences between them of over 0.2 eV (0.61 on average) were 25% off, and 100% had the right sign. So rev-vdW-DF2 missed our pass mark (0.2 eV and 25%, with differences under 50% off and 85% right in sign). Trends between faces are barely tested. No measured case had a halogen, a precursor or a large ligand, or was on Mo or a compound. In all 26 whole reactions that were checked against tabulated enthalpies (of metal halides, carbonyls and RuO₄), all four methods put the way from the gaseous precursor to the film too far uphill, by a mean 1.6 to 1.9 eV a molecule (47% to 57% of the mean size). Their spread doesn't show this error, and how it's shared among the steps is unknown."], "members": [{"member": "Al₃Sc(111)", "rev-vdW-DF2": -2.08, "r²SCAN+rVV10": -2.16, "optB88-vdW": -2.15, "RPBE": -0.8}, {"member": "Al₃Ta(110)", "rev-vdW-DF2": -2.83, "r²SCAN+rVV10": -2.98, "optB88-vdW": -2.83, "RPBE": -1.55}, {"member": "Al₃Ti(110)", "rev-vdW-DF2": -2.57, "r²SCAN+rVV10": -2.69, "optB88-vdW": -2.57, "RPBE": -1.32}, {"member": "D0₂₃-ZrAl₃(110)", "rev-vdW-DF2": -2.77, "r²SCAN+rVV10": -2.9, "optB88-vdW": -2.77, "RPBE": -1.52}, {"member": "γ-TiAl(110)", "rev-vdW-DF2": -2.52, "r²SCAN+rVV10": -2.67, "optB88-vdW": -2.53, "RPBE": -1.35}], "agreement": {"margin": 0.05, "all methods but RPBE": {"on_each_member's_sign": {"agree": 5, "disagree": 0}, "on_each_pair's_order": {"agree": 9, "disagree": 0, "too_close_to_tell": 1}}, "all methods": {"on_each_member's_sign": {"agree": 5, "disagree": 0}, "on_each_pair's_order": {"agree": 8, "disagree": 0, "too_close_to_tell": 2}}, "r²SCAN+rVV10 against rev-vdW-DF2": {"on_each_member's_sign": {"agree": 5, "disagree": 0}, "on_each_pair's_order": {"agree": 9, "disagree": 0, "too_close_to_tell": 1}, "mean_difference": -0.126, "mean_absolute_difference_as_percent_of_the_mean_size": 4.9, "mean_absolute_difference_in_changes_between_members_as_percent_of_their_mean_size": 9.7}, "optB88-vdW against rev-vdW-DF2": {"on_each_member's_sign": {"agree": 5, "disagree": 0}, "on_each_pair's_order": {"agree": 9, "disagree": 0, "too_close_to_tell": 1}, "mean_difference": -0.016, "mean_absolute_difference_as_percent_of_the_mean_size": 0.6, "mean_absolute_difference_in_changes_between_members_as_percent_of_their_mean_size": 8.6}, "RPBE against rev-vdW-DF2": {"on_each_member's_sign": {"agree": 5, "disagree": 0}, "on_each_pair's_order": {"agree": 8, "disagree": 0, "too_close_to_tell": 2}, "mean_difference": 1.25, "mean_absolute_difference_as_percent_of_the_mean_size": 48.8, "mean_absolute_difference_in_changes_between_members_as_percent_of_their_mean_size": 14.3}}}]}